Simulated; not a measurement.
{"formula": "Mn2Ni5As3", "space_group": "Cmc2_1", "property": "electric field gradients and quadrupole couplings", "method": {"name": "r²SCAN", "program": "our DFT code", "known_error": "In our tests on 74 crystals, none a known magnet or with a U, 83 quadrupole couplings lay typically 10% from the measured ones, but small ones can be far off, and in four salts with nearly degenerate d orbitals Fe's Mössbauer splittings were mostly 1.6 to 3 times too large."}, "notes": ["The gradients are for atoms at rest. Vzz is the tensor's principal value of largest size. A coupling is the size of eQVzz/h, for the isotope's tabulated quadrupole moment Q (Stone, IAEA, INDC(NDS)-0833, 2021). A site's number counts its element's sites in the structure's order.", "The gradients are those of the magnetic state, whose order, uneven filling of the orbitals or slight distortion can give a site a gradient or an asymmetry that the structure's symmetry forbids. Where it makes a site's atoms differ, the largest is given. An NQR line leaves out the hyperfine field of that order, which would split it.", "The remaining notes are on the crystal's structure and ground state.", "r²SCAN can give a metal moments that are too large, or that the real one lacks, and can choose the wrong order."], "caution": "Some of these results are doubtful; see the notes after them.", "values": {"sites": {"Mn1": {"Vzz_1e21_V_per_m2": -1.51, "asymmetry": 0.87, "isotope": "55Mn", "quadrupole_coupling_size_MHz": 12.1, "highest_NQR_line_MHz": 3.26}, "Mn2": {"Vzz_1e21_V_per_m2": 1.63, "asymmetry": 0.92, "isotope": "55Mn", "quadrupole_coupling_size_MHz": 13.0, "highest_NQR_line_MHz": 3.48}, "Ni1": {"Vzz_1e21_V_per_m2": 2.51, "asymmetry": 0.48, "isotope": "61Ni", "quadrupole_coupling_size_MHz": 9.82, "highest_NQR_line_MHz": 5.1}, "Ni2": {"Vzz_1e21_V_per_m2": 0.62, "asymmetry": 0.98, "isotope": "61Ni", "quadrupole_coupling_size_MHz": 2.42, "highest_NQR_line_MHz": 1.39}, "Ni3": {"Vzz_1e21_V_per_m2": -2.12, "asymmetry": 0.18, "isotope": "61Ni", "quadrupole_coupling_size_MHz": 8.3, "highest_NQR_line_MHz": 4.17}, "Ni4": {"Vzz_1e21_V_per_m2": -1.26, "asymmetry": 0.08, "isotope": "61Ni", "quadrupole_coupling_size_MHz": 4.94, "highest_NQR_line_MHz": 2.47}, "Ni5": {"Vzz_1e21_V_per_m2": -1.01, "asymmetry": 0.07, "isotope": "61Ni", "quadrupole_coupling_size_MHz": 3.95, "highest_NQR_line_MHz": 1.98}, "As1": {"Vzz_1e21_V_per_m2": 1.04, "asymmetry": 0.25, "Vzz_axis": "towards a neighbouring Ni", "isotope": "75As", "quadrupole_coupling_size_MHz": 7.79, "highest_NQR_line_MHz": 3.93}, "As2": {"Vzz_1e21_V_per_m2": 7.53, "asymmetry": 0.58, "Vzz_axis": "at 85° to its shortest bond (to Ni)", "isotope": "75As", "quadrupole_coupling_size_MHz": 56.6, "highest_NQR_line_MHz": 29.8}, "As3": {"Vzz_1e21_V_per_m2": 2.25, "asymmetry": 0.76, "Vzz_axis": "along a", "isotope": "75As", "quadrupole_coupling_size_MHz": 16.9, "highest_NQR_line_MHz": 9.23}}}, "structure": {"cell": {"a": 3.799, "b": 21.946, "c": 6.214}, "sites": [["Mn", "4a", 0, 0.0187, 0], ["Mn", "4a", 0, 0.3169, 0.1285], ["Ni", "4a", 0, 0.1061, 0.3836], ["Ni", "4a", 0, 0.2022, -0.0315], ["Ni", "4a", 0, 0.2243, 0.391], ["Ni", "4a", 0, 0.3809, 0.5125], ["Ni", "4a", 0, 0.4446, 0.1617], ["As", "4a", 0, 0.1127, 0.7628], ["As", "4a", 0, 0.2876, 0.6935], ["As", "4a", 0, 0.4544, 0.7848]], "relaxed_in": "r²SCAN", "starting_structure": "a calculated one from the Alexandria database"}, "ground_state": {"method": "r²SCAN", "program": "our DFT code", "energy_above_hull_meV_per_atom": 62, "magnetic_order": "ferromagnetic"}, "notes_on_the_results": {"notes": ["By Löwdin's projections, As1's p orbital along the axis of Vzz holds 1.34 electrons, and the two across it 1.37 each on average; As2's p orbital along the axis of Vzz holds 1.29 electrons, and the two across it 1.34 each on average; As3's p orbital along the axis of Vzz holds 1.37 electrons, and the two across it 1.36 each on average. These counts move charge from anions to cations, so they compare only between sites with like neighbours, and to about 0.03 electron. In our tests an imbalance of under 0.2 electron followed the gradient poorly.", "The gradient at Ni1, Ni2, Ni3, Ni4 and Ni5 is less sure than the known error says. In our repeats of gradients over 0.3 × 10²¹ V/m² that passed our other checks, our DFT code's and VASP's sizes differed by over a quarter at 17 of 48 sites of Ni and 12 of 44 of Ir, against 4% of all others.", "At Mn1, Mn2, Ni1, Ni2, Ni3, Ni4 and Ni5, a coarser mesh of k-points may change the gradient by up to a quarter, or by 0.04 × 10²¹ V/m² where it is small.", "Where the asymmetry is near 1, Vzz's sign and axis say little."]}, "run_times": {"this_property": ["Our DFT code, r²SCAN single point with electric field gradients, 2 runs (20 atoms, spin-polarised): 2.8 min (360 k-points) and 6.1 min (800 k-points) on 16 vCPUs (AMD EPYC).", "Our DFT code, r²SCAN single point (20 atoms, 400 k-points, spin-polarised): 3.4 min on 16 vCPUs (AMD EPYC).", "Together these used 3.3 vCPU-hours."]}}